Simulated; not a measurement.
{"formula": "C8H8BiCl3N4", "space_group": "P-1", "property": "spin–orbit splittings at the band edges", "method": {"name": "r²SCAN with spin–orbit coupling", "program": "dft", "known_error": "In our tests on 11 semiconductors with no atom heavier than tellurium, r²SCAN's split-off energies were typically 5% under the measured ones (in Carrier and Wei, arXiv:cond-mat/0403409), while its gaps are usually too narrow, and its spin splittings have had only one test against measurement (Sakano et al., arXiv:1205.3005)."}, "notes": ["The bands, and so the gap, were made self-consistent with spin–orbit coupling, with no atom moved.", "The crystal has an inversion, which with time reversal keeps every level twofold, so no band's spins are split.", "Coordinates of k are in the reciprocal axes of the conventional cell."], "caution": "The crystal's structure or ground state is in some doubt; see the notes after the results.", "values": {"r²SCAN_gap_without_the_coupling_eV": 2.73, "r²SCAN_gap_with_the_coupling_eV": 2.71, "valence_top_at": "zone-boundary point k = (0.5, 0, −0.5)", "conduction_bottom_at": "Γ", "valence_spin_splitting_meV": 0, "valence_spin_splitting_coefficient_α_eV_Å": 0, "conduction_spin_splitting_meV": 0, "conduction_spin_splitting_coefficient_α_eV_Å": 0}, "structure": {"cell": {"a": 7.705, "b": 9.667, "c": 9.765, "alpha": 107.05, "beta": 111.55, "gamma": 98.9}, "sites": [["Bi", "2i", 0.1938, 0.1811, 0.2328], ["C", "2i", 0.0732, 0.894, 0.541], ["C", "2i", 0.1375, 0.9649, 0.4563], ["C", "2i", 0.2895, 0.4898, 0.1456], ["C", "2i", 0.3234, 0.4332, 0.747], ["C", "2i", 0.3906, 0.6109, 0.1293], ["C", "2i", 0.4018, 0.093, 0.9529], ["C", "2i", 0.4223, 0.5558, 0.7305], ["C", "2i", 0.4955, 0.0202, 0.8695], ["N", "2i", 0.0641, 0.0706, 0.4152], ["N", "2i", 0.3839, 0.4058, 0.2143], ["N", "2i", 0.4073, 0.0728, 0.0836], ["N", "2i", 0.416, 0.3503, 0.8178], ["H", "2i", 0.1315, 0.8069, 0.5727], ["H", "2i", 0.1327, 0.4595, 0.1044], ["H", "2i", 0.166, 0.4039, 0.7024], ["H", "2i", 0.2498, 0.9359, 0.4221], ["H", "2i", 0.3116, 0.6776, 0.0721], ["H", "2i", 0.3236, 0.1685, 0.9136], ["H", "2i", 0.3454, 0.622, 0.6718], ["H", "2i", 0.4922, 0.0371, 0.7637], ["Cl", "2i", 0.0413, 0.8444, 0.0797], ["Cl", "2i", 0.0352, 0.3824, 0.3334], ["Cl", "2i", 0.4833, 0.767, 0.5205]], "relaxed_in": "r²SCAN+rVV10", "starting_structure": "a measured one from the Crystallography Open Database"}, "ground_state": {"method": "r²SCAN+rVV10", "program": "dft", "energy_above_hull_meV_per_atom": 244, "magnetic_order": "none"}, "notes_on_the_results": {"notes": ["Without the coupling, neither edge is a threefold level that lies clear of the other bands, so no split-off energy is given.", "The remaining notes are on the crystal's structure and ground state.", "Spin–orbit coupling narrows the gap in r²SCAN+rVV10 little, if at all. In our tests on such compounds of Pb, Bi or Po, that gap was typically 20 to 30% narrower than HSE06's, which may itself be too wide."]}, "run_times": {"this_property": ["r²SCAN single point, 2 runs (48 atoms): 9 s (18 k-points) and 25 s (80 k-points) on 16 vCPUs (AMD EPYC).", "r²SCAN single point with band energies, 2 runs (48 atoms, 18 k-points): 17 s (bands at 39 k-points) and 30 s (bands at 77 k-points) on 16 vCPUs (AMD EPYC).", "r²SCAN+SOC single point with band energies (48 atoms, 18 k-points, with a search for the band edges over many further k-points): 37 s on 16 vCPUs (AMD EPYC).", "Together these used 31 vCPU-minutes."]}}